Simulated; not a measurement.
{"formula": "V5AlC2", "space_group": "Immm", "property": "orbital make-up of the electronic states", "method": {"name": "r²SCAN, with Löwdin's projections of the states", "program": "our DFT code", "known_error": "In our tests on 61 crystals, our DFT code and VASP agreed within 0.05 eV on a centre and 1 point on a share nine times in ten, but another choice of orbitals often changes a share by 10 to 60% of itself, and typically moves a centre by 0.1 eV, or by 0.3 for an early metal's d and 0.7 for a metal's p."}, "notes": ["Our DFT code projects the states on free atoms' orbitals, made orthogonal by Löwdin's method, and our own script averages over energy, so counts and shares are approximate.", "A shell's centre is the mean energy of the middle 80% of its filled states, over all its element's atoms, and its marks are the means around their 10% and 90% points. Its count includes its share of the bonds, so a formally empty shell has one too.", "Energies are from the Fermi level, and states are counted down to −17 eV. A shell may have gaps between its marks, so its centre is a mean and needn't be a level. Weight in a distant band can pull a mark far out, and the centre too.", "Densities of states are of both spins, and are converged to about 5%, except beside narrow peaks and in dips. Those at the Fermi level are averaged over about 0.1 eV, so beside a steep edge they take in its tail.", "The rest of the states lies in shells that aren't named, such as most elements' outer s, or in no orbital, as between the atoms. Most metals' empty p shells aren't projected on, so their neighbours' counts and shares take in part of that weight."], "values": {"filled_shells": {"V 3d": {"electrons_per_atom": 3.9, "centre_eV": -2.21, "lower_mark_eV": -5.4, "upper_mark_eV": -0.6}, "Al 3p": {"electrons_per_atom": 2.5, "centre_eV": -2.91, "lower_mark_eV": -6.1, "upper_mark_eV": -1.3}, "C 2p": {"electrons_per_atom": 3.4, "centre_eV": -4.37, "lower_mark_eV": -5.8, "upper_mark_eV": -2.5}}, "states_at_the_fermi_level_per_eV_per_atom": 0.47, "mean_states_per_eV_per_atom_in_ranges_from_the_fermi_level": {"−1.5 to 0 eV": 0.72, "−0.3 to 0 eV": 0.41, "0 to 0.3 eV": 0.55, "0 to 1.5 eV": 0.85}, "shares_at_the_fermi_level_percent": {"V 3d": 89, "C 2p": 3, "Al 3p": 3, "the rest": 5}, "states_at_the_fermi_level_per_eV_per_atom_of_its_element": {"V 3d": 0.67, "Al 3p": 0.1, "C 2p": 0.059}}, "structure": {"cell": {"a": 3.055, "b": 5.414, "c": 11.054}, "sites": [["V", "2a", 0, 0, 0], ["V", "8l", 0, 0.2547, 0.3463], ["Al", "2d", 0.5, 0, 0.5], ["C", "4i", 0, 0, 0.1971]], "relaxed_in": "r²SCAN", "starting_structure": "a calculated one from the Alexandria database"}, "ground_state": {"method": "r²SCAN", "program": "our DFT code", "energy_above_hull_meV_per_atom": 90, "magnetic_order": "none"}, "notes_on_the_results": {"notes": ["Within 1.5 eV of the Fermi level the density of states, per eV and atom and averaged over about 0.1 eV, is highest (1.09) at −1.10 eV. It stays above half of that from −2.58 to −0.43 eV, which reaches beyond those 1.5 eV. Within 1.5 eV of the Fermi level it is lowest (0.41) at −0.20 eV."]}, "run_times": {"this_property": ["Our DFT code, r²SCAN single point with density of states (8 atoms, 12×12×12 k-mesh, 22×22×22 k-mesh for the density of states): 38 s on 16 vCPUs (AMD EPYC)."]}}